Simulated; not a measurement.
{"material": "amorphous MgSiO₃ on monolayer MoS₂", "family": "amorphous insulators on monolayer channels", "design": {"channel": "MoS2", "host": "Si", "guest": "Mg", "share": 0.5, "nitrogen": 0}, "what": "one periodic stack of amorphous MgSiO₃ and monolayer MoS₂, with two interfaces", "formula": "Mg27Mo12H8O85S24Si27", "method": "A stack is periodic, with one perfect trigonal prismatic sheet of 12 formula units between the two faces of a film of the insulator. The film was melted and quenched alone by the learned potential PET-MAD, with every mass set to 25 u, and four hydrogens on each face, which extra anions balance (two H₂O in an oxide). Restraints kept it within 21 Å, the anions apart, and each hydrogen on an anion near its face. That potential, with D3's dispersion, laid the sheet on the film and set the stack's height. Then r²SCAN+rVV10 relaxed its atoms for up to about eight steps at Γ, and r²SCAN at one other k-point lined up the sheet and the film's middle by the potentials at their atoms. The insulator's edges are medians over 6 cells of the glass alone, which PET-MAD quenched and r²SCAN relaxed. They are from PBE0 with 1/ε∞ of exact exchange, in one snapshot of PET-MAD's zero-point and 300 K vibrations. The sheet is cut from the 2H crystal, as r²SCAN+rVV10 relaxes that. Its edges are the free sheet's in HSE06, each moved as spin–orbit coupling moves r²SCAN's. The code is our DFT code, but for the crystal, the spin–orbit shifts and the glass's ε∞, which are VASP's.", "check_against_measurements": {"summary": "This method failed its check, against 20 barriers for holes by photoemission on MoS₂ and WS₂ of one or more layers. A change of insulator was 1.31 eV off (root mean square), where 0.5 was allowed and predicting no change gives 1.28. The values were 1.0 eV off, and the worst, one each of TiO₂ and ZnO, 2.5 eV. Three changes of channel on silica were 0.95 eV off, against 0.57. Six conduction edges by internal photoemission were from 0.4 eV too low to 1.4 eV too high. These figures are from before hydrogen was tethered to the anions in the melt. The channel's gap, which the barrier for electrons subtracts, is unchecked, as are the density, the permittivity and the bonds.", "properties": {}}, "caveats": ["The barriers rest on the dipoles of the film's faces, which the potential and the assumed amount of hydrogen set, and the standard errors leave that out. The potential feels no long-range field, and nothing keeps a film unpolarised. So a stack's barriers are for the film's middle, between faces whose own can differ by 2 eV. An insulator that is grown on a sheet may meet it quite differently, and its screening of the sheet's gap isn't included.", "A stack has a gap if r²SCAN gives it over 0.3 eV at its one k-point. The others are averaged in, and the mean is unsound if they are the majority.", "By our own rule, a cell is partly crystallised if its cations' strongest Bragg peak is over half a perfect crystal's. Glassy ones have 0.15 to 0.4 of it, and some lie between.", "The hybrid's gaps of these glasses can miss those of real films by about 2 eV either way. Silica's is 9.9 eV against a measured 8.9 (Afanas'ev and Stesmans, 2000).", "The quick quench leaves defects in some films, such as molecules of water, or silicon with under four anions."], "against_photoemission": "This very pair wasn't compared. In the check's SiO₂ on monolayer MoS₂, the insulator's conduction edge over the channel's valence edge is 1.41 eV above one group's measured value. In the check's SiO₂ on multilayer MoS₂, the insulator's conduction edge over the channel's valence edge is 0.97 eV above one group's measured value. This design may miss by another amount.", "this_stack": {"electron_barrier_ev": 2.639, "hole_barrier_ev": 3.132, "r2scan_gap_at_one_k_point_ev": 2.12}, "mean_of_all_stacks": {"electron_barrier_ev": 2.913, "hole_barrier_ev": 2.859, "percent_with_a_gap": 100.0}, "partly_crystallised": false, "strongest_bragg_peak_of_the_cations": 0.209, "closest_pair_across_without_hydrogen": {"atoms": "S–O", "angstrom": 2.79}, "hydrogens_on_no_anion": 0, "oxygens_with_two_or_more_hydrogens": 1, "silicons_with_under_four_anions": 0, "quench_ps": 14.7, "structure_from_learned_potential": {"lattice_angstrom": [[11.0, 0.0, 0.0], [-5.5, 9.526, 0.0], [0.0, 0.0, 26.352]], "sites_fractional": [["Mo", 0.1777, 0.6553, 0.0579], ["S", 0.8439, 0.3218, 0.9989], ["S", 0.8418, 0.3206, 0.1168], ["Mo", 0.3435, 0.9884, 0.0575], ["S", 0.0098, 0.6552, 0.9993], ["S", 0.0107, 0.6554, 0.1162], ["Mo", 0.1767, 0.1546, 0.0577], ["S", 0.8432, 0.8214, 0.998], ["S", 0.8432, 0.8249, 0.1156], ["Mo", 0.3449, 0.4875, 0.0588], ["S", 0.0113, 0.1561, 0.9983], ["S", 0.0086, 0.1519, 0.1162], ["Mo", 0.51, 0.8219, 0.0575], ["S", 0.1784, 0.4863, 0.0006], ["S", 0.1771, 0.4887, 0.1171], ["Mo", 0.5091, 0.3203, 0.0579], ["S", 0.1772, 0.9888, 0.9985], ["S", 0.1769, 0.9885, 0.1167], ["Mo", 0.6766, 0.6554, 0.0576], ["S", 0.3437, 0.3219, 0.9991], ["S", 0.343, 0.32, 0.1174], ["Mo", 0.8429, 0.9889, 0.0564], ["S", 0.5095, 0.6543, 0.9989], ["S", 0.5117, 0.6571, 0.1171], ["Mo", 0.6758, 0.1547, 0.0574], ["S", 0.343, 0.8214, 0.9986], ["S", 0.3443, 0.8228, 0.1166], ["Mo", 0.8426, 0.4874, 0.0578], ["S", 0.5095, 0.155, 0.9985], ["S", 0.5097, 0.1543, 0.1166], ["Mo", 0.0102, 0.8229, 0.0575], ["S", 0.6761, 0.4876, 0.9989], ["S", 0.6755, 0.4878, 0.1165], ["Mo", 0.0094, 0.3199, 0.0583], ["S", 0.6753, 0.9885, 0.998], ["S", 0.677, 0.9887, 0.1159], ["Mg", 0.4705, 0.3796, 0.3805], ["Si", 0.8646, 0.3932, 0.728], ["O", 0.1544, 0.7946, 0.7767], ["O", 0.2154, 0.6119, 0.818], ["O", 0.4309, 0.8532, 0.6553], ["O", 0.7336, 0.0555, 0.2866], ["Mg", 0.3078, 0.9451, 0.5277], ["O", 0.9887, 0.1306, 0.3058], ["O", 0.0558, 0.9887, 0.5276], ["O", 0.8277, 0.74, 0.8155], ["Mg", 0.9139, 0.9568, 0.6825], ["O", 0.3297, 0.0064, 0.6969], ["O", 0.5463, 0.4634, 0.5514], ["O", 0.1772, 0.1229, 0.6079], ["Si", 0.4005, 0.4469, 0.8532], ["O", 0.568, 0.079, 0.8291], ["Si", 0.1395, 0.0587, 0.4739], ["Si", 0.7576, 0.8224, 0.5664], ["Mg", 0.3545, 0.948, 0.8029], ["O", 0.6502, 0.578, 0.6619], ["O", 0.3185, 0.5069, 0.8892], ["Si", 0.3834, 0.9748, 0.6442], ["Mg", 0.0682, 0.375, 0.6135], ["Si", 0.5591, 0.1319, 0.5613], ["Si", 0.9559, 0.2105, 0.7103], ["O", 0.7202, 0.462, 0.8251], ["O", 0.0948, 0.5597, 0.5928], ["Si", 0.1392, 0.4323, 0.3494], ["O", 0.6633, 0.1706, 0.3693], ["Mg", 0.7796, 0.5925, 0.4359], ["O", 0.8879, 0.1921, 0.4697], ["O", 0.8265, 0.3756, 0.4233], ["O", 0.9979, 0.1935, 0.5672], ["O", 0.3085, 0.1971, 0.365], ["O", 0.4509, 0.7037, 0.4291], ["O", 0.1836, 0.7358, 0.5119], ["Mg", 0.8175, 0.9393, 0.4443], ["O", 0.1217, 0.9711, 0.3302], ["O", 0.5224, 0.1129, 0.6235], ["Mg", 0.5555, 0.014, 0.3218], ["O", 0.6055, 0.5603, 0.7601], ["O", 0.0848, 0.9881, 0.7235], ["O", 0.0244, 0.285, 0.2204], ["Si", 0.1798, 0.598, 0.5373], ["Mg", 0.0813, 0.7196, 0.6158], ["Si", 0.3725, 0.7402, 0.3826], ["O", 0.7974, 0.7044, 0.5522], ["O", 0.9422, 0.3402, 0.685], ["O", 0.6274, 0.5635, 0.2636], ["O", 0.506, 0.9697, 0.5429], ["Si", 0.1534, 0.6495, 0.7678], ["O", 0.3282, 0.8501, 0.4047], ["O", 0.8473, 0.6805, 0.2077], ["O", 0.0224, 0.0198, 0.4309], ["Si", 0.8282, 0.0053, 0.3195], ["Mg", 0.8968, 0.2525, 0.2751], ["O", 0.0993, 0.3168, 0.396], ["O", 0.3892, 0.2937, 0.866], ["Mg", 0.8064, 0.1104, 0.532], ["O", 0.7741, 0.9493, 0.8182], ["Si", 0.6645, 0.2963, 0.4007], ["O", 0.071, 0.3473, 0.8523], ["O", 0.7954, 0.8448, 0.3118], ["O", 0.9939, 0.5255, 0.756], ["O", 0.7639, 0.4358, 0.6989], ["Si", 0.4249, 0.777, 0.7115], ["O", 0.8197, 0.0604, 0.7124], ["Si", 0.2193, 0.25, 0.6481], ["O", 0.2256, 0.41, 0.3061], ["Mg", 0.6581, 0.2776, 0.8144], ["Si", 0.1805, 0.5113, 0.8677], ["Si", 0.1348, 0.2823, 0.8116], ["Si", 0.7858, 0.5535, 0.6567], ["Si", 0.7839, 0.5718, 0.255], ["O", 0.5161, 0.7001, 0.7027], ["O", 0.725, 0.227, 0.549], ["Mg", 0.6849, 0.0325, 0.7718], ["Mg", 0.8627, 0.3697, 0.4956], ["O", 0.4811, 0.8054, 0.3344], ["Si", 0.2533, 0.0843, 0.7236], ["Si", 0.7147, 0.5314, 0.5502], ["Mg", 0.097, 0.304, 0.4715], ["O", 0.2821, 0.1764, 0.2628], ["O", 0.7731, 0.4884, 0.6003], ["O", 0.9645, 0.6895, 0.402], ["Mg", 0.5915, 0.7087, 0.31], ["O", 0.4824, 0.8944, 0.7552], ["O", 0.0833, 0.4589, 0.5035], ["O", 0.1324, 0.1411, 0.832], ["O", 0.2855, 0.0097, 0.8638], ["Mg", 0.1581, 0.2525, 0.2602], ["O", 0.2202, 0.5953, 0.3713], ["Si", 0.6414, 0.6629, 0.7123], ["Mg", 0.4705, 0.8094, 0.5808], ["O", 0.4444, 0.1615, 0.5354], ["O", 0.4915, 0.4759, 0.4485], ["Mg", 0.1022, 0.1403, 0.3692], ["Mg", 0.9022, 0.5169, 0.3587], ["O", 0.7733, 0.4949, 0.5001], ["Mg", 0.3718, 0.0528, 0.4011], ["O", 0.2569, 0.8963, 0.6037], ["Si", 0.279, 0.0932, 0.3128], ["O", 0.9399, 0.6886, 0.6642], ["O", 0.2581, 0.6639, 0.7206], ["O", 0.7953, 0.7945, 0.7191], ["O", 0.3046, 0.2333, 0.6941], ["O", 0.3959, 0.0464, 0.3221], ["O", 0.8874, 0.6269, 0.3021], ["Mg", 0.9497, 0.8017, 0.3412], ["O", 0.3305, 0.1266, 0.7795], ["Mg", 0.4456, 0.5424, 0.5859], ["O", 0.2996, 0.401, 0.8017], ["O", 0.7544, 0.4119, 0.2418], ["Si", 0.0331, 0.0679, 0.5751], ["O", 0.7686, 0.9218, 0.5199], ["O", 0.7746, 0.2573, 0.7633], ["O", 0.7086, 0.7286, 0.4324], ["Si", 0.69, 0.5866, 0.8149], ["Mg", 0.1433, 0.7719, 0.4392], ["Mg", 0.4475, 0.3142, 0.4943], ["O", 0.8933, 0.9371, 0.6057], ["O", 0.1105, 0.5672, 0.9086], ["O", 0.3367, 0.6268, 0.5524], ["O", 0.8113, 0.0256, 0.3796], ["Mg", 0.9687, 0.8001, 0.7598], ["O", 0.2301, 0.981, 0.4621], ["O", 0.2711, 0.4005, 0.6235], ["Si", 0.5414, 0.6245, 0.4203], ["O", 0.0559, 0.1989, 0.667], ["O", 0.6064, 0.7519, 0.5932], ["O", 0.5159, 0.5717, 0.3614], ["O", 0.0472, 0.2583, 0.7609], ["Si", 0.2808, 0.1384, 0.8405], ["O", 0.9758, 0.3939, 0.3322], ["O", 0.2317, 0.227, 0.4827], ["O", 0.5201, 0.2353, 0.4333], ["Mg", 0.8663, 0.2218, 0.3979], ["O", 0.678, 0.4354, 0.3722], ["O", 0.5614, 0.5686, 0.8533], ["H", 0.0543, 0.3558, 0.1947], ["H", 0.9473, 0.7412, 0.2075], ["H", 0.5491, 0.4689, 0.2657], ["H", 0.7153, 0.376, 0.2087], ["H", 0.0907, 0.638, 0.8964], ["H", 0.8188, 0.9905, 0.85], ["H", 0.7898, 0.8654, 0.8146], ["H", 0.5578, 0.0539, 0.8645]]}, "structure_after_r2scan": {"lattice_angstrom": [[11.0, 0.0, 0.0], [-5.5, 9.526, 0.0], [0.0, 0.0, 26.352]], "sites_fractional": [["Mo", 0.1759, 0.646, 0.0573], ["S", 0.8435, 0.3135, 0.9979], ["S", 0.8409, 0.312, 0.1165], ["Mo", 0.342, 0.979, 0.0567], ["S", 0.0085, 0.6472, 0.9987], ["S", 0.0095, 0.6464, 0.1162], ["Mo", 0.1757, 0.1459, 0.0569], ["S", 0.842, 0.8122, 0.9974], ["S", 0.8421, 0.8153, 0.1157], ["Mo", 0.3435, 0.4791, 0.0583], ["S", 0.0098, 0.1473, 0.9975], ["S", 0.0084, 0.1437, 0.116], ["Mo", 0.5087, 0.8125, 0.0569], ["S", 0.1774, 0.4777, 1.0], ["S", 0.1759, 0.4796, 0.1171], ["Mo", 0.5086, 0.3121, 0.0568], ["S", 0.1753, 0.9794, 0.9976], ["S", 0.1761, 0.9797, 0.1164], ["Mo", 0.6759, 0.6463, 0.0573], ["S", 0.3424, 0.3137, 0.998], ["S", 0.3424, 0.3112, 0.1169], ["Mo", 0.8422, 0.9797, 0.0562], ["S", 0.5087, 0.645, 0.9982], ["S", 0.5106, 0.6475, 0.1169], ["Mo", 0.6754, 0.1461, 0.0567], ["S", 0.3414, 0.8115, 0.9975], ["S", 0.3427, 0.8132, 0.1162], ["Mo", 0.8418, 0.4792, 0.0573], ["S", 0.5085, 0.1458, 0.9972], ["S", 0.5089, 0.1456, 0.116], ["Mo", 0.0088, 0.8137, 0.0572], ["S", 0.6757, 0.4795, 0.9977], ["S", 0.6741, 0.4778, 0.1161], ["Mo", 0.0087, 0.3119, 0.0578], ["S", 0.6746, 0.9792, 0.9972], ["S", 0.676, 0.9798, 0.1158], ["Mg", 0.4616, 0.3761, 0.3779], ["Si", 0.8803, 0.4073, 0.7265], ["O", 0.1661, 0.8069, 0.7784], ["O", 0.2224, 0.6246, 0.8212], ["O", 0.4433, 0.8631, 0.6578], ["O", 0.7254, 0.048, 0.2854], ["Mg", 0.3167, 0.951, 0.5262], ["O", 0.9813, 0.1263, 0.3056], ["O", 0.0505, 0.9825, 0.5274], ["O", 0.8371, 0.7602, 0.823], ["Mg", 0.9252, 0.9597, 0.6829], ["O", 0.335, 0.0132, 0.6967], ["O", 0.5383, 0.4625, 0.5492], ["O", 0.1724, 0.1189, 0.6066], ["Si", 0.409, 0.4601, 0.8546], ["O", 0.585, 0.1022, 0.831], ["Si", 0.1341, 0.0551, 0.474], ["Si", 0.7532, 0.8196, 0.566], ["Mg", 0.3686, 0.9635, 0.8031], ["O", 0.6614, 0.5919, 0.6654], ["O", 0.3214, 0.5136, 0.8906], ["Si", 0.3914, 0.9805, 0.6451], ["Mg", 0.0593, 0.3699, 0.6109], ["Si", 0.5656, 0.1392, 0.5622], ["Si", 0.9627, 0.2145, 0.7107], ["O", 0.739, 0.4845, 0.8331], ["O", 0.0891, 0.5547, 0.5909], ["Si", 0.1346, 0.4271, 0.3485], ["O", 0.6603, 0.1702, 0.3663], ["Mg", 0.7711, 0.5852, 0.4346], ["O", 0.8815, 0.1937, 0.4689], ["O", 0.82, 0.3745, 0.4215], ["O", 0.9926, 0.1897, 0.5652], ["O", 0.3015, 0.1917, 0.3635], ["O", 0.4439, 0.6992, 0.4286], ["O", 0.1739, 0.7378, 0.515], ["Mg", 0.8104, 0.9305, 0.4431], ["O", 0.1138, 0.9651, 0.3301], ["O", 0.529, 0.1198, 0.6242], ["Mg", 0.5484, 0.0093, 0.3207], ["O", 0.6228, 0.5729, 0.7647], ["O", 0.0963, 0.0009, 0.7267], ["O", 0.0155, 0.2821, 0.22], ["Si", 0.1758, 0.5972, 0.5362], ["Mg", 0.0853, 0.7279, 0.6049], ["Si", 0.3644, 0.7352, 0.3824], ["O", 0.7916, 0.701, 0.551], ["O", 0.9488, 0.3434, 0.6842], ["O", 0.6238, 0.5575, 0.2635], ["O", 0.5196, 0.9779, 0.5432], ["Si", 0.1674, 0.6629, 0.7692], ["O", 0.3199, 0.8444, 0.4055], ["O", 0.8416, 0.6604, 0.2061], ["O", 0.0169, 0.0158, 0.4309], ["Si", 0.8213, 0.0006, 0.3188], ["Mg", 0.8859, 0.248, 0.2746], ["O", 0.0949, 0.3119, 0.3951], ["O", 0.4008, 0.308, 0.866], ["Mg", 0.7957, 0.105, 0.5302], ["O", 0.7681, 0.9573, 0.8241], ["Si", 0.6581, 0.2936, 0.3983], ["O", 0.0773, 0.3544, 0.8503], ["O", 0.7892, 0.8403, 0.3111], ["O", 0.0117, 0.5367, 0.7547], ["O", 0.7858, 0.4577, 0.6981], ["Si", 0.4426, 0.7932, 0.7146], ["O", 0.8275, 0.0651, 0.7171], ["Si", 0.2172, 0.2493, 0.6457], ["O", 0.221, 0.4048, 0.3053], ["Mg", 0.6842, 0.303, 0.8176], ["Si", 0.1832, 0.5165, 0.8684], ["Si", 0.1473, 0.2944, 0.8102], ["Si", 0.7936, 0.5657, 0.6538], ["Si", 0.7773, 0.5606, 0.2559], ["O", 0.5416, 0.7241, 0.7085], ["O", 0.7313, 0.2348, 0.5502], ["Mg", 0.6952, 0.05, 0.7749], ["Mg", 0.8597, 0.3683, 0.4939], ["O", 0.4728, 0.8019, 0.3343], ["Si", 0.2641, 0.0966, 0.7233], ["Si", 0.7064, 0.5278, 0.5493], ["Mg", 0.0909, 0.3006, 0.4707], ["O", 0.2709, 0.1676, 0.2614], ["O", 0.7571, 0.4813, 0.6003], ["O", 0.9585, 0.6858, 0.4022], ["Mg", 0.585, 0.7071, 0.309], ["O", 0.4944, 0.9131, 0.7575], ["O", 0.0838, 0.463, 0.4999], ["O", 0.1463, 0.1543, 0.8307], ["O", 0.2988, 0.0246, 0.8629], ["Mg", 0.1487, 0.2464, 0.2595], ["O", 0.2133, 0.5901, 0.3704], ["Si", 0.6597, 0.6758, 0.7167], ["Mg", 0.4693, 0.8126, 0.5816], ["O", 0.4488, 0.1641, 0.5352], ["O", 0.4826, 0.4699, 0.4464], ["Mg", 0.0955, 0.1347, 0.3686], ["Mg", 0.903, 0.515, 0.3588], ["O", 0.7649, 0.4896, 0.4994], ["Mg", 0.3647, 0.0482, 0.3998], ["O", 0.2711, 0.8992, 0.6026], ["Si", 0.2704, 0.0864, 0.3116], ["O", 0.9457, 0.7032, 0.6524], ["O", 0.2781, 0.6765, 0.7247], ["O", 0.8173, 0.8024, 0.724], ["O", 0.3097, 0.2403, 0.691], ["O", 0.3877, 0.0399, 0.3208], ["O", 0.8845, 0.6219, 0.3017], ["Mg", 0.9418, 0.7957, 0.3407], ["O", 0.3455, 0.1437, 0.7785], ["Mg", 0.4373, 0.5421, 0.5822], ["O", 0.3118, 0.4168, 0.8023], ["O", 0.744, 0.3972, 0.2462], ["Si", 0.027, 0.0641, 0.5741], ["O", 0.7662, 0.9187, 0.5189], ["O", 0.7887, 0.2759, 0.7637], ["O", 0.7013, 0.7222, 0.4312], ["Si", 0.7027, 0.6041, 0.8207], ["Mg", 0.1353, 0.7706, 0.4404], ["Mg", 0.443, 0.3112, 0.4929], ["O", 0.8876, 0.9355, 0.6054], ["O", 0.1043, 0.5601, 0.9102], ["O", 0.3343, 0.6323, 0.5509], ["O", 0.8038, 0.0206, 0.3791], ["Mg", 0.9845, 0.8263, 0.7697], ["O", 0.228, 0.9808, 0.4621], ["O", 0.264, 0.398, 0.6203], ["Si", 0.5341, 0.6198, 0.419], ["O", 0.0533, 0.1926, 0.6661], ["O", 0.6013, 0.7492, 0.5924], ["O", 0.5085, 0.5693, 0.3598], ["O", 0.0659, 0.2728, 0.7582], ["Si", 0.2954, 0.1539, 0.8394], ["O", 0.9713, 0.3889, 0.3316], ["O", 0.225, 0.2231, 0.4831], ["O", 0.5146, 0.2294, 0.4316], ["Mg", 0.8603, 0.2185, 0.3966], ["O", 0.6693, 0.4321, 0.3704], ["O", 0.5688, 0.5843, 0.8565], ["H", 0.0485, 0.359, 0.1967], ["H", 0.9416, 0.7225, 0.2071], ["H", 0.5434, 0.4643, 0.2667], ["H", 0.6895, 0.352, 0.2163], ["H", 0.0756, 0.6253, 0.8992], ["H", 0.7571, 0.9621, 0.8601], ["H", 0.7951, 0.8812, 0.8205], ["H", 0.5693, 0.0774, 0.8664]]}, "definitions": "The barrier for holes is the channel's valence edge less the insulator's, and that for electrons is the insulator's conduction edge less the channel's. By our own rule, the glass's valence edge passes over one filled level for every 20 anions, which in oxides usually puts it 0.2 to 0.7 eV under the highest, and with nitrogen can put it further. Its conduction edge passes over up to as many empty levels that are spread over fewer than ten atoms.", "run_times": ["r²SCAN and HSE06 on the channel in our DFT code, 2 runs (3 to 12 atoms): 8 to 30 s each on 16 vCPUs (AMD EPYC, Intel Xeon).", "melt, quench and vibrations of the glass with PET-MAD, 6 runs (120 atoms): 3,242 to 4,259 s each on 4 vCPUs (AMD EPYC).", "r²SCAN relaxation of the glass in our DFT code, 6 runs (120 atoms): 161 to 710 s each on 16 vCPUs (Intel Xeon).", "levels of the glass in our DFT code, once with HSE06 and twice with dielectric-dependent PBE0, 6 runs (120 atoms): 285 to 844 s each on 16 vCPUs (AMD EPYC, Intel Xeon).", "melt and quench of the film with PET-MAD, 16 runs (147 atoms): 1,619 to 2,814 s each on 4 vCPUs (AMD EPYC).", "relaxation of the sheet on the film with PET-MAD and D3, 16 runs (183 atoms): 581 to 711 s each on 4 vCPUs (AMD EPYC).", "r²SCAN+rVV10 relaxation of the stack in our DFT code, 16 runs (183 atoms): 52 to 337 s each on 16 vCPUs (AMD EPYC, Intel Xeon)."]}